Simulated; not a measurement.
{"formula": "MnInTeO6", "space_group": "Pc", "property": "orbital make-up of the electronic states", "method": {"name": "r²SCAN+U (U = 1.7 eV on Mn), with Löwdin's projections of the states", "program": "our DFT code", "known_error": "In our tests on eleven compounds of Cr to Ni, VASP's U, which acts on other orbitals than our DFT code's, gave the d states 1 to 9 points more of the valence edge, in one made the lowest empty state another band's, and moved the d states' centre up by up to 0.4 eV and the anion's p down by up to 0.6 in the five where those were compared, while another choice of orbitals often changes a share by 10 to 60% of itself."}, "notes": ["Our DFT code projects the states on free atoms' orbitals, made orthogonal by Löwdin's method, and our own script averages over energy, so counts and shares are approximate.", "A shell's centre is the mean energy of the middle 80% of its filled states, over all its element's atoms, and its marks are the means around their 10% and 90% points. Its count includes its share of the bonds, so a formally empty shell has one too.", "What a shell has below the lowest energy that is counted, as in the 2s bands of N, O and F, is left out, so its count can be short.", "Energies are from the valence-band top, and states are counted down to −12 eV, or −17 for In 5s and Te 5s. A shell may have gaps between its marks, so its centre is a mean and needn't be a level. Weight in a distant band can pull a mark far out, and the centre too.", "The U lowers the filled states of the shell that it acts on and raises the empty ones, so these figures depend on its size.", "The shares of the highest filled and the lowest empty state are means over any states that are degenerate with them. Those within 0.3 eV can differ, since a flatter band nearby can outweigh that state.", "The rest of the states lies in shells that aren't named, such as most elements' outer s, or in no orbital, as between the atoms. Most metals' empty p shells aren't projected on, so their neighbours' counts and shares take in part of that weight.", "These states are calculated without spin–orbit coupling, which would split In 5p and Te 5p.", "The remaining notes are on the crystal's structure and ground state.", "In our tests on oxides, the gap in r²SCAN with a U missed measured ones by 0.5 eV on average, and was about as often too wide as too narrow.", "r²SCAN+U can choose the wrong magnetic order, or give one to a crystal that really has none.", "With a U, an order of the d orbitals can distort a crystal far more than it really does."], "caution": "The crystal's structure or ground state is in some doubt; see the notes after the results.", "values": {"filled_shells": {"Mn 3d": {"electrons_per_atom": 4.9, "centre_eV": -3.83, "lower_mark_eV": -6.0, "upper_mark_eV": -1.1}, "In 5s": {"electrons_per_atom": 0.5, "centre_eV": -6.18, "lower_mark_eV": -8.4, "upper_mark_eV": -3.7}, "In 5p": {"electrons_per_atom": 0.7, "centre_eV": -4.58, "lower_mark_eV": -7.2, "upper_mark_eV": -2.5}, "Te 5s": {"electrons_per_atom": 0.7, "centre_eV": -10.42, "lower_mark_eV": -11.5, "upper_mark_eV": -8.7}, "Te 5p": {"electrons_per_atom": 1.2, "centre_eV": -6.32, "lower_mark_eV": -7.3, "upper_mark_eV": -3.9}, "O 2p": {"electrons_per_atom": 5.0, "centre_eV": -3.42, "lower_mark_eV": -6.7, "upper_mark_eV": -1.4}}, "shares_within_0.3_eV_of_the_valence_band_top_percent": {"O 2p": 56, "Mn 3d": 38, "Te 5p": 1, "the rest": 5}, "shares_within_0.3_eV_of_the_conduction_band_bottom_percent": {"Mn 3d": 52, "O 2p": 35, "Te 5p": 2, "Te 5s": 2, "In 5p": 1, "the rest": 8}, "shares_of_the_highest_filled_state_percent": {"O 2p": 58, "Mn 3d": 36, "Te 5p": 1, "the rest": 5}, "shares_of_the_lowest_empty_state_percent": {"Mn 3d": 53, "O 2p": 32, "Te 5p": 2, "Te 5s": 2, "In 5p": 1, "In 5s": 1, "the rest": 9}}, "structure": {"cell": {"a": 4.721, "b": 4.724, "c": 10.329, "beta": 115.04}, "sites": [["Mn", "2a", 0, 0.2396, 0], ["In", "2a", 0.3366, 0.2671, 0.3326], ["Te", "2a", 0.6701, 0.2392, 0.666], ["O", "2a", 0.016, 0.4121, 0.8322], ["O", "2a", 0.3342, 0.0458, 0.5136], ["O", "2a", 0.3824, 0.4753, 0.1626], ["O", "2a", 0.6484, 0.0468, 0.8238], ["O", "2a", 0.7286, 0.4389, 0.5169], ["O", "2a", 0.9615, 0.0546, 0.1574]], "relaxed_in": "r²SCAN+U (U = 1.7 eV on Mn)", "starting_structure": "a calculated one from the Alexandria database"}, "ground_state": {"method": "r²SCAN+U", "program": "our DFT code", "energy_above_hull_meV_per_atom": 36, "magnetic_order": "antiferromagnetic", "kind_of_order_is_decided_in_this_method": false}, "notes_on_the_results": {"notes": ["The remaining notes are on the crystal's structure and ground state.", "The crystal's relaxation began in space group P4_2nm with 18 atoms in the primitive cell, and didn't keep that symmetry.", "The magnetic order is undecided, since the lowest states are too close to rank with confidence.", "The gap depends on the order: in r²SCAN+U and on the same k-points, another state, with a net moment of 4.0 μB per formula unit, has a gap that is 0.05 eV narrower.", "The electrons with a U may settle in several states, and this is the lowest that a search found in this cell."]}, "run_times": {"this_property": ["Our DFT code, r²SCAN+U single point with density of states (36 atoms, 54 k-points, 432-point k-mesh for the density of states, spin-polarised): 11 min on 16 vCPUs (AMD EPYC)."]}}